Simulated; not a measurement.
{"formula": "Ge", "space_group": "Fd-3m", "property": "point defect", "of": {"defect": "Ga on Ge's site"}, "method": {"name": "HSE06 supercell at one k-point, with the atoms relaxed from where r²SCAN left them after a search in PBEsol, and corrected for its size, with r²SCAN's changes of energy in a larger supercell of 128 atoms", "program": "VASP 6.6.1, with our DFT code for the band gap and the permittivities, and pydefect 0.10.1 for the correction", "known_error": "Only two deep acceptors' levels were checked, which were 0.06 and 0.13 eV deeper than measured; those tests had no larger supercell and no relaxation in the hybrid. This method failed a later check on impurities in Ge, which was that check's only host with a gap under 1 eV. It missed 9 of 19 measured levels, and we allowed at most a fifth. With each missed one put at a band edge, it was off by 31% of the gap on average, and a guess of mid-gap by 24%. That leaves out 11 more, which it hadn't settled or hadn't been run for."}, "notes": ["Only the nearest neighbours are listed, so longer bonds may be left out.", "A shallow level's depth isn't the hybrid's own, since the model takes its mass and permittivity from the study in r²SCAN."], "caution": "Some of these results are doubtful; see the notes after them.", "structure": {"origin_choice": 2, "cell": {"a": 5.673}, "sites": [["Ge", "8a", 0.125, 0.125, 0.125]], "relaxed_in": "r²SCAN", "starting_structure": "a measured one from the Crystallography Open Database"}, "values": {"host_band_gap_eV": 0.77, "stable_charges": [0, -1], "transition_levels": [{"charges": "0/-1", "above_valence_band_eV": 0.01, "below_conduction_band_eV": 0.75, "kind": "shallow acceptor"}]}, "measured": ["Measured on Ge (Fd-3m): defect level above the valence band 11 meV (for Ga, acceptor, approximate).", "Measured on Ge (Fd-3m): defect level above the valence band 0.011 eV (for Ga, shallow acceptor).", "Measured on Ge (diamond, Fd-3m): defect level above the valence band 0.0108 eV (for Ga, acceptor).", "Measured on Ge (Fd-3m): defect level above the valence band 0.01 eV (for Ga, acceptor).", "Measured on Ge (Fd-3m): defect level above the valence band 10.8 meV (for Ga, acceptor, ground state).", "Measured on Ge (Fd-3m): defect level above the valence band 11.32 meV, or 0.01132 eV (for Ga, acceptor, optical ionisation energy)."], "ground_state": {"method": "r²SCAN", "program": "our DFT code", "energy_above_hull_meV_per_atom": 0, "magnetic_order": "none"}, "notes_on_the_results": {"notes": ["Charges from +1 to −1 were calculated, in a supercell of 54 atoms whose images lie 12.0 Å apart. There, at one mean-value k-point, away from Γ, VASP relaxed six defect structures with PBEsol, and then, with r²SCAN, the best at each charge that the defect held. A relaxation stops, often at its first step in the second functional, once it is predicted to gain under 4 meV more in the first or 8 meV in the second, and that gain is counted. One that runs out of steps may have up to 50 meV left. The size correction (after Kumagai and Oba) uses a static permittivity of 17.5. Across a direct gap of only 0.37 eV that permittivity may be too large, and so the correction too small.", "VASP then relaxed the perfect cell and two of the defect's structures in HSE06, on the same lattice. The perfect cell's atoms hardly moved. The valence-band top is the perfect cell's highest level, moved by r²SCAN's step from its k-point to the true top, and the gap of 0.8 eV is HSE06's by our DFT code.", "With r²SCAN, VASP also relaxed the states that are stable or nearly so in a larger supercell, of 128 atoms whose images lie 16.0 Å apart, and corrected them likewise. That changed their energies by −0.01 eV at −1. HSE06 wasn't run in that cell, and its energies at those charges are given the same changes.", "As the Fermi level rises through the gap, the defect's charge goes from 0 to −1. (0/−1) is shallow: no deeper state of its hole was found, and a hydrogen-like model with a calculated band mass of 0.27 free-electron masses binds it by roughly 0.012 eV. No positive state was found to be stable in the gap.", "Counting from the valence-band top, the study from r²SCAN's energies, in the same gap, has (0/−1) shallow, about 0.012 eV from the valence-band top by a hydrogen-like model.", "At a charge of −1, it has 4 Ge at 2.42 Å, where Ge had 4 Ge at 2.46 Å.", "In HSE06 some of the charge is in a band at a charge of 0, so that state is left out.", "The defect's own relaxation in HSE06 gained 0.00 eV at −1.", "These further numbers aren't settled. A state at a charge of 0 isn't counted, since some of the charge is in a band. If it is counted, then by HSE06's own states, at 0 and −1, (0/−1) lies 0.10 eV above the valence-band top. The energy of so spread a hole depends on the cell. At its one k-point, the perfect crystal's highest filled level lies 0.22 eV below the valence-band top, and the hole gains up to 0.11 eV by exchange with itself.", "The remaining notes are on the crystal's structure and ground state.", "In r²SCAN, a gap as narrow as this crystal's is often half the real one, or less."]}, "run_times": {"this_property": ["Our DFT code, r²SCAN single point (2 atoms, 6×6×6 k-mesh): 4 s on 4 vCPUs (Intel Xeon).", "Our DFT code, HSE06 single point with band energies (2 atoms, 7×7×7 k-mesh, bands at 3 k-points): 10 s on 16 vCPUs (AMD EPYC).", "Our DFT code, r²SCAN single point with band energies (2 atoms, 7×7×7 k-mesh, bands at 4 k-points): 5 s on 4 vCPUs (Intel Xeon).", "Our DFT code, r²SCAN DFPT Γ-point phonons, permittivity and Born charges with their ground state (2 atoms, 9×9×9 k-mesh, 9×9×9 k-mesh for the density and further k-points of its own for the field's response): 20 s on 4 vCPUs (Intel Xeon).", "pydefect, finite-size charge corrections, 7 runs: 2 s each on 4 vCPUs (AMD EPYC), summing to 14 s.", "Its runs, timed or not, include those on the perfect crystal, and the semilocal search for the defect's structures."]}}